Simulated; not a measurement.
{"formula": "Sc2In3", "space_group": "P4/m", "property": "electric field gradients and quadrupole couplings", "method": {"name": "r²SCAN", "program": "dft", "known_error": "In our tests on 74 crystals, none a known magnet or with a U, 83 quadrupole couplings lay typically 10% from the measured ones, but small ones can be far off, and in four salts with nearly degenerate d orbitals Fe's Mössbauer splittings were mostly 1.6 to 3 times too large."}, "notes": ["The gradients are for atoms at rest. Vzz is the tensor's principal value of largest size. A coupling is the size of eQVzz/h, for the isotope's tabulated quadrupole moment Q (Stone, IAEA, INDC(NDS)-0833, 2021). A site's number counts its element's sites in the structure's order.", "Spin–orbit coupling is left out, which can move the gradients at and beside In. In our tests it moved some heavy elements' by next to nothing, and Bi's in Bi₂Se₃ by over half.", "The gradients are those of the magnetic state, whose order, uneven filling of the orbitals or slight distortion can give a site a gradient or an asymmetry that the structure's symmetry forbids. Where it makes a site's atoms differ, the largest is given. An NQR line leaves out the hyperfine field of that order, which would split it."], "caution": "Some of these results are doubtful; see the notes after them.", "values": {"sites": {"Sc": {"Vzz_1e21_V_per_m2": -1.19, "asymmetry": 0.07, "isotope": "45Sc", "quadrupole_coupling_size_MHz": 6.31, "highest_NQR_line_MHz": 1.35}, "In1": {"Vzz_1e21_V_per_m2": 8.82, "asymmetry": 0.0, "Vzz_axis": "along c", "isotope": "115In", "quadrupole_coupling_size_MHz": 165, "highest_NQR_line_MHz": 27.4}, "In2": {"Vzz_1e21_V_per_m2": -13.5, "asymmetry": 0.0, "Vzz_axis": "along c", "isotope": "115In", "quadrupole_coupling_size_MHz": 252, "highest_NQR_line_MHz": 41.9}, "In3": {"Vzz_1e21_V_per_m2": -11.4, "asymmetry": 0.96, "Vzz_axis": "along c", "isotope": "115In", "quadrupole_coupling_size_MHz": 212, "highest_NQR_line_MHz": 32.5}}}, "structure": {"cell": {"a": 7.149, "c": 4.421}, "sites": [["Sc", "4j", 0.1967, 0.3762, 0], ["In", "1a", 0, 0, 0], ["In", "1d", 0.5, 0.5, 0.5], ["In", "4k", 0.104, 0.6841, 0.5]], "relaxed_in": "r²SCAN", "starting_structure": "a calculated one, made by putting other elements into a structure from the Materials Project or the Crystallography Open Database and relaxing it with the learned potential PET-OMat"}, "ground_state": {"method": "r²SCAN", "program": "dft", "energy_above_hull_meV_per_atom": 19, "magnetic_order": "ferromagnetic", "kind_of_order_is_decided_in_this_method": false}, "notes_on_the_results": {"notes": ["By Löwdin's projections, In1's p orbital along the axis of Vzz holds 0.56 electrons, and the two across it 0.74 each on average; In2's p orbital along the axis of Vzz holds 1.03 electrons, and the two across it 0.73 each on average; In3's p orbital along the axis of Vzz holds 0.93 electrons, and the two across it 0.73 each on average. These counts move charge from anions to cations, so they compare only between sites with like neighbours, and to about 0.03 electron. In our tests such counts followed large changes of a gradient, but not always those of about 10%.", "At Sc, a coarser mesh of k-points may change the gradient by up to a quarter, or by 0.04 × 10²¹ V/m² where it is small.", "Where the asymmetry is near 1, Vzz's sign and axis say little.", "The remaining notes are on the crystal's structure and ground state.", "The magnetic order is undecided, since the lowest states are too close to rank with confidence. DFT often gives a metal weak moments that the real one lacks, so this one's may not be real."]}, "run_times": {"this_property": ["r²SCAN single point with electric field gradients, 2 runs (10 atoms, spin-polarised): 55 s (882 k-points) and 1.8 min (1,664 k-points) on 16 vCPUs (AMD EPYC).", "r²SCAN single point (10 atoms, 400 k-points, spin-polarised): 36 s on 16 vCPUs (AMD EPYC).", "Together these used 53 vCPU-minutes."]}}